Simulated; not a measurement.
{"formula": "Tl2ZnCl4", "space_group": "P2_1/m", "property": "refractive index and optical absorption", "method": {"name": "r²SCAN+rVV10 by independent particles, moved to HSE06's gap, without excitons, local fields, phonons or spin–orbit coupling", "program": "dft", "known_error": "In our tests on 54 crystals with direct gaps over 1.2 eV, it missed the refractive index measured below the gap by 3% on average, while Abbe numbers were about a quarter too high, and absorption near the edge was often only half the measured."}, "notes": ["If p, d or f levels of Tl form a band edge, spin–orbit coupling mixes them, which can brighten a weak or forbidden transition, though not one that parity forbids, and can shrink the spread between polarisations.", "The onsets share the error of HSE06's gap. In our tests on ten halides of Tl or Pb, HSE06 without spin–orbit coupling missed the measured gap by 0.3 eV on average, either way.", "In our tests on five halides of Tl or Pb, HSE06's gap with the coupling was 0.4 to 1.0 eV narrower than the measured one.", "Coordinates of k are in the reciprocal axes of the conventional cell.", "The remaining notes are on the crystal's structure and ground state.", "Without spin–orbit coupling, the gap in r²SCAN+rVV10 of a halide of Tl or Pb is typically about 10% too narrow.", "With spin–orbit coupling a gap in r²SCAN+rVV10 is usually too narrow, so it needn't be nearer the real one than the gap without."], "caution": "Some of these results are doubtful; see the notes after them.", "values": {"refractive_index_at_long_wavelengths": 1.96, "electronic_permittivity": 3.85, "refractive_index_at_589_nm": 2.02, "refractive_index_at_589_nm_by_polarisation": {"along b": 1.98, "nearly perpendicular to the bc plane": 2.01, "at 6° from c": 2.05}, "birefringence_at_long_wavelengths": 0.062, "birefringence_at_589_nm": 0.068, "abbe_number": 25, "onset_of_direct_absorption_at_1_per_μm_eV": 4.68, "onset_above_band_gap_eV": 0.16, "onset_of_direct_absorption_at_10_per_μm_eV": 5.07, "direct_absorption_at_589_nm_per_μm": 0, "efficiency_of_an_ideal_solar_cell_0.5_μm_thick_by_direct_absorption_percent": 0.0}, "structure": {"cell": {"a": 6.57, "b": 6.9, "c": 9.131, "beta": 110.53}, "sites": [["Tl", "2e", 0.1862, 0.25, 0.4103], ["Tl", "2e", 0.3125, 0.25, 0.972], ["Zn", "2e", 0.6948, 0.25, 0.7762], ["Cl", "2e", 0.864, 0.25, 0.0409], ["Cl", "2e", 0.9316, 0.25, 0.6498], ["Cl", "4f", 0.4695, 0.5075, 0.7084]], "relaxed_in": "r²SCAN+rVV10", "starting_structure": "a calculated one from the Open Quantum Materials Database"}, "ground_state": {"method": "r²SCAN+rVV10", "program": "dft", "energy_above_hull_meV_per_atom": 0, "magnetic_order": "none"}, "notes_on_the_results": {"notes": ["Every transition is moved up by 0.58 eV, which makes the least direct gap 4.60 eV, as in HSE06. The band gap in HSE06 is 4.52 eV, and without phonons nothing is absorbed between the two.", "The transition across r²SCAN+rVV10's least direct gap, at a point near k = (0.5, 0.3, 0), is weak: its Kane energy 2|p|²/m is 0.33 eV, as a mean over polarisations. The first transition at that point whose mean Kane energy is 1 eV or more lies 0.50 eV higher.", "Some polarisation reaches 1 per μm at 4.64 eV, and at 4.85 eV all of them do, a spread of 0.21 eV. The first polarisation lies at 13° from a and the last at 42° from c, 82° apart.", "Up to 12 eV, the mean ε₂, smoothed by 0.1 eV, has peaks of 6.5 at 6.7 eV and 3.4 at 10.3 eV.", "Spin–orbit coupling, which is left out, narrows the least direct gap by 0.28 eV, and may move the onsets by as much.", "The remaining notes are on the crystal's structure and ground state.", "The crystal's relaxation began in space group P2_1 with 14 atoms in the primitive cell, and ended within 0.03 Å of the higher symmetry of space group P2_1/m."]}, "run_times": {"this_property": ["HSE06 single point with band energies (14 atoms, 18 k-points, bands at 9 k-points): 34 s on 16 vCPUs (Intel Xeon).", "r²SCAN+rVV10 single point with independent-particle optics (14 atoms, 54 k-points, 136 bands, k·p interpolation between the k-points): 2.5 min on 4 vCPUs (Intel Xeon).", "r²SCAN+rVV10 single point with independent-particle optics (14 atoms, 54 k-points, 1 k-point for the optics, 35 empty bands): 78 s on 4 vCPUs (Intel Xeon).", "Together these used 24 vCPU-minutes."]}}